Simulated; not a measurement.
{"formula": "LaIr3B2", "space_group": "P6/mmm", "property": "surface energy and work function", "of": {"face": "(0 0 0 1)", "terminations": ["half a plane of Ir, with LaB2 at 1.55 Å beneath it as cut", "half a plane of Ir, with LaB2 at 1.55 Å beneath it as cut"]}, "method": {"name": "r²SCAN on a slab", "program": "dft", "known_error": "In our r²SCAN tests, work functions were 0.2 eV too low on average and up to 0.7 (37 faces of 16 crystals), and five elements' mean surface energies within 21% of measurement; compounds' are untested."}, "notes": ["The surface stress is rough: in our test on one face of a metal, it went from 0.8 to 1.9 N/m with the mesh and the thickness.", "The cut leaves half of one plane on each side, and a face that ends in a whole plane can have very different values.", "The cut breaks 26.1 Ir–Ir (2.78 to 3.10 Å), 22.4 Ir–B (2.23 Å), 22.4 La–Ir (3.19 Å) and 3.7 La–La (3.10 Å) bonds per nm², for the two new faces together.", "The slab's two sides end in the same planes, but their atoms may lie differently, so its energy and stress are their means, and any pair of numbers has one for each.", "The slab is bare and stoichiometric. A learned potential (PET-OMat) chose its cut and starting positions, from which r²SCAN relaxed it, with its middle held. A reconstruction may have been missed, and no other thickness was tried.", "The values leave out spin–orbit coupling."], "values": {"mean_surface_energy_J_per_m2": 1.79, "work_function_eV": [4.25, 4.32], "mean_tensile_surface_stress_averaged_over_directions_N_per_m": -0.1, "outer_atoms_move_out_from_slab_middle_A": [{"Ir": -0.43}, {"Ir": -0.47}]}, "structure": {"cell": {"a": 5.567, "c": 3.104}, "sites": [["La", "1a", 0, 0, 0], ["Ir", "3g", 0.5, 0, 0.5], ["B", "2c", "1/3", "2/3", 0]], "relaxed_in": "r²SCAN", "starting_structure": "a measured one from the Crystallography Open Database", "slab": {"atoms": 60, "thickness_A": 15.5, "surface_cell": {"a": 5.57, "b": 9.64, "gamma": 90.0}}}, "ground_state": {"method": "r²SCAN", "program": "dft", "energy_above_hull_meV_per_atom": 41, "magnetic_order": "none"}, "notes_on_the_results": {"notes": ["Another cut of this face gives 1.77 J/m²."]}, "run_times": {"this_property": ["The learned potential PET-OMat, first guess at the structure, which DFT may not use (6 atoms): 8 s on 4 vCPUs (Intel Xeon).", "The learned potential PET-OMat, screening and relaxations of candidate slabs, 3 runs (at most 112 atoms): from 31 s (1 face) to 3.3 min (11 faces) on 16 vCPUs, summing to 4.9 min.", "r²SCAN relaxation in a fixed cell, 6 runs (cell with vacuum): from 24 s (18 atoms, 84 k-points, 5 steps) to 2.1 min (60 atoms, 24 k-points, 6 steps) on 16 vCPUs (AMD EPYC), summing to 8.0 min.", "r²SCAN single point, 8 runs: from 16 s (12 atoms, 1,260 k-points) to 2.1 min (60 atoms, 60 k-points, cell with vacuum) on 16 vCPUs (AMD EPYC), summing to 8.5 min.", "r²SCAN single point, 3 runs: from 37 s (6 atoms, 2,500 k-points) to 71 s (12 atoms, 1,260 k-points) on 4 vCPUs (AMD EPYC), summing to 2.5 min.", "Together these used 5.9 vCPU-hours.", "These runs were for 6 cuts of its faces together."]}}